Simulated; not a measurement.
{"formula": "Mg3In4Al", "space_group": "I4/mmm", "property": "optical response and colour of a metal", "method": {"name": "r²SCAN", "program": "dft", "known_error": "In our tests on 21 metals, its reflectance near 633 nm missed the measured one by 4 percentage points in the median, but by 19 to 28 in copper, TiN and AuAl₂, and in an earlier test by 38 in VN."}, "notes": ["The spectrum is that of independent particles, without local fields or spin–orbit coupling. The free electrons' damping isn't calculated, but taken as 0.1 eV. The transitions between bands are smeared by 0.1 eV, and their lifetimes, which would smooth peaks and dips, are left out.", "A reflectance is a flat surface's at normal incidence, and the colour is that of its mirror reflection in daylight. They and ε are means over polarisations. The film is free-standing and has that mean ε, and the sunlight is AM1.5G. The sphere is far smaller than the wavelength, and a value for a range is a mean over photon energy.", "The lowest plasmon is taken as the first energy at which ε₁ rises through zero with an ε₂ under 2, or under 5 if that zero is sharp. The strongest peak of energy loss can lie far higher. Over 8 eV ε₁ often grazes zero, so the plasmon can be many eV wide, and another zero could have counted. Its energy hasn't been tested against measurement."], "values": {"unscreened_plasma_energy_of_free_electrons_eV": 8.52, "least_unscreened_plasma_energy_over_polarisations_eV": 7.49, "polarisation_of_plasmon_and_onset": "across c", "lowest_plasmon_eV": 11.78, "interband_onset_eV": null, "reflectance_percent": {"450 nm": 87, "550 nm": 87, "633 nm": 86, "650 nm": 86}, "permittivity_at_633_nm": {"ε1": -39, "ε2": 22}, "interband_ε2": {"0.5 eV": 103, "0.75 eV": 54, "1 eV": 64, "1.25 eV": 44, "1.5 eV": 39, "2 eV": 20, "3 eV": 5.6, "5 eV": 1.0}, "plasmonic_quality_−ε1/ε2_at_633_nm": 1.7, "colour_CIELAB": {"L*": 95, "a*": 0, "b*": 0, "C*": 0}, "sunlight_absorbed_by_an_opaque_piece_percent": 13, "daylight_through_a_10_nm_film_percent": 13, "width_of_hyperbolic_range_eV": 0.0, "absorption_of_a_small_sphere_in_water_um2_per_um3": {"400 to 700 nm": 4.4, "700 to 1350 nm": 1.4}, "mean_interband_ε2_from_800_to_2500_nm": 55}, "structure": {"cell": {"a": 4.54, "c": 17.292}, "sites": [["Mg", "2a", 0, 0, 0], ["Mg", "4e", 0, 0, 0.2486], ["In", "8g", 0, 0.5, 0.1232], ["Al", "2b", 0, 0, 0.5]], "relaxed_in": "r²SCAN", "starting_structure": "a calculated one from the Alexandria database"}, "ground_state": {"method": "r²SCAN", "program": "dft", "energy_above_hull_meV_per_atom": 59, "magnetic_order": "none"}, "notes_on_the_results": {"notes": ["The free electrons' plasma energy is 8.52 eV (9.0 across c and 7.5 along c). The plasmon is given for light polarised across c, where the crystal conducts best. With the transitions between bands, the lowest plasmon lies at 11.78 eV, where that polarisation's ε₁ rises through zero and ε₂, with the free electrons' part, is 0.07.", "For light polarised across c, the ε₂ of the transitions between bands is already over 1 at 0.3 eV, the lowest energy that is looked at, so no onset is given. A clear window, in which it stays under 1 just above the plasmon, is looked for only where the plasmon lies under 5 eV.", "At 633 nm, depending on the polarisation, it reflects 89% across c and 81% along c, a contrast of 8 points.", "The absorption of a small sphere of it in water has no strong, clear peak between 0.5 and 5 eV, but rises to 74 μm² per μm³ by 5 eV. The sphere's plasmon needs ε₁ near −3.5 and a small ε₂.", "The remaining notes are on the crystal's structure and ground state.", "The crystal's relaxation began in space group C2/m with 8 atoms in the primitive cell, and ended within 0.03 Å of the higher symmetry of space group I4/mmm."]}, "run_times": {"this_property": ["r²SCAN single point with independent-particle optics (8 atoms, 400 k-points, 200-point k-mesh for the optics, 95 bands, k·p interpolation between the k-points): 70 s on 4 vCPUs (AMD EPYC)."]}}